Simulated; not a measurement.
{"material": "Ag(001) on Ti₂N(110) (anti-rutile structure)", "family": "metal films on conducting carbides and nitrides", "design": {"metal": "Ag(001)", "substrate": "Ti2N(110)"}, "interface": "Ag(001) on Ti₂N(110) (anti-rutile structure)", "metal_structure": "fcc", "model": "A clean film on a clean face, at 0 K. It is strained to a common cell with at least six of its atoms to a layer, and never to a smaller one or a multiple of that, even where the two lattices match, so it usually meets the face at many different sites. The work of adhesion is the work to part them, or twice the metal's surface energy if that is less. The contact angle follows from it by the Young–Dupré equation.", "method": "r²SCAN+rVV10 with PAW at 450 eV, in the DFT code. The learned potential PET-MAD searched for the face's reconstruction and the film's placing, and DFT relaxed the lowest that it found, with the ceramic's lower half held and the film's outer layers rigid. There is no dipole correction. Each material's crystal and surface energy, and an insulator's band edges, were calculated once beforehand, and aren't among this design's timed runs.", "check_against_measurements": {"summary": "The work of adhesion was compared with published wetting, mostly read at second hand (Samsonov 1980, Xiao 1996, Nicholas 1998, Frage 2002, and others). Nearly all is of liquid drops, whose works were divided by 0.78, the median ratio of the liquids' measured tensions to the calculated surface energies. Only six pairs on these crystals were scored, too few for a verdict. Changes between Ag, Cu, Co and Ni on TiN were 0.89 J/m² off, against 1.68 for predicting none. The one change of substrate was 2.7 J/m² off, against a single doubtful angle for Co on ZrN, so the least change is supported only for a change of metal. On TiN and TiC, Ag, Cu, Co and Sn came out 0.5 to 1.2 J/m² too high. Pairs that reacted in the laboratory or were disputed were left out, though some are allowed here, such as Co on TiC. The angle was not scored, and the height is unchecked. Those six are all on the rock salt structure. Two that were found later, Cu on Mo₂C and Ag on Ti₂SnC, were missed by 0.1 and 0.2 J/m². The second was calculated to wet fully, so its value is just twice silver's surface energy. The other structures are unchecked, as are films of Sb, Bi and compounds.", "properties": {"work of adhesion": {"bar": "missed, with an error in a change of 1.30 J/m² where at most 0.45 was allowed, on 4 independent changes where 8 were needed", "least_change_taken_as_resolved": "1.5 J/m²"}}}, "work_of_adhesion_J_per_m2": 2.54, "work_to_part_J_per_m2": 2.54, "work_to_part_before_sides_relax_J_per_m2": 2.85, "work_to_part_by_PET_MAD_J_per_m2": 2.04, "given_back_as_sides_relax_J_per_m2": {"film": 0.29, "ceramic": 0.03}, "contact_angle_degrees": 17, "metal_surface_energy_J_per_m2": 1.29, "ceramic_surface_energy_mean_of_both_faces_J_per_m2": 2.87, "first_layer_above_highest_ceramic_atom_angstrom": 1.7, "first_layer_to_nearest_ceramic_atom": {"Ag–Ti": {"least_angstrom": 2.63, "mean_angstrom": 2.78, "film_atoms": 13, "film_atoms_near_the_least": 11, "near_means_within_angstrom": 0.35}, "Ag–N": {"least_angstrom": 2.69, "mean_angstrom": 3.27, "film_atoms": 13, "film_atoms_near_the_least": 2, "near_means_within_angstrom": 0.35}}, "in_the_top_angstrom_of_a_cell_of_the_bare_face": "1 Ti", "area_angstrom2": 105.1, "film_principal_strains": [0.0137, -0.0395], "angle_as_laid_between_film_shortest_in_plane_bond_and_face_shortest_repeat_degrees": 22.8, "k_mesh": [3, 2, 1], "crystals": ["Ti₂N is indexed in P42/mnm, with a = 4.925 Å, c = 3.019 Å, as DFT relaxed it. It started from the Crystallography Open Database's entry 1100031, which PET-MAD relaxed first."], "structure_relaxed_by_PET_MAD": {"cell_angstrom": [[-6.965, -6.037, 0.0], [6.965, -9.056, 0.0], [0.0, 0.0, 28.74]], "elements": ["Ti", "Ti", "Ti", "Ti", "Ti", "N", "N", "N", "N", "N", "Ti", "Ti", "Ti", "Ti", "Ti", "Ti", "Ti", "Ti", "Ti", "Ti", "N", "N", "N", "N", "N", "Ti", "Ti", "Ti", "Ti", "Ti", "Ti", "Ti", "Ti", "Ti", "Ti", "Ti", "Ti", "Ti", "Ti", "Ti", "Ti", "Ti", "Ti", "Ti", "Ti", "N", "N", "N", "N", "N", "N", "N", "N", "N", "N", "Ti", "Ti", "Ti", "Ti", "Ti", "Ti", "Ti", "Ti", "Ti", "Ti", "N", "N", "N", "N", "N", "Ti", "Ti", "Ti", "Ti", "Ti", "Ti", "Ti", "Ti", "Ti", "Ti", "N", "N", "N", "N", "N", "Ti", "Ti", "Ti", "Ti", "Ti", "Ag", "Ag", "Ag", "Ag", "Ag", "Ag", "Ag", "Ag", "Ag", "Ag", "Ag", "Ag", "Ag", "Ag", "Ag", "Ag", "Ag", "Ag", "Ag", "Ag", "Ag", "Ag", "Ag", "Ag", "Ag", "Ag", "Ag", "Ag", "Ag", "Ag", "Ag", "Ag", "Ag", "Ag", "Ag", "Ag", "Ag", "Ag", "Ag", "Ag", "Ag", "Ag", "Ag", "Ag", "Ag", "Ag", "Ag", "Ag", "Ag", "Ag", "Ag", "Ag"], "positions_angstrom": [[3.482, -6.04, 5.5], [-3.482, -9.058, 5.5], [-3.482, -6.04, 5.5], [-3.482, -3.021, 5.5], [3.482, -9.058, 5.5], [3.481, -4.53, 6.791], [-3.484, -7.548, 6.791], [-3.484, -4.53, 6.791], [3.481, -10.567, 6.791], [3.481, -7.548, 6.791], [1.375, -4.53, 6.793], [-5.59, -7.548, 6.793], [1.375, -13.586, 6.793], [1.375, -10.567, 6.793], [1.375, -7.548, 6.793], [-1.378, -10.567, 6.791], [-1.378, -7.548, 6.791], [-1.378, -4.53, 6.791], [-1.378, -1.511, 6.791], [5.587, -7.548, 6.791], [-0.001, -12.076, 6.722], [-0.001, -9.058, 6.722], [-0.001, -6.039, 6.722], [-0.001, -3.02, 6.722], [-0.001, -0.002, 6.722], [3.482, -6.038, 8.202], [-3.483, -9.057, 8.202], [-3.483, -6.038, 8.202], [-3.483, -3.02, 8.202], [3.482, -9.057, 8.202], [-0.001, -12.075, 8.864], [-0.001, -9.056, 8.864], [-0.001, -6.037, 8.864], [-0.001, -3.019, 8.864], [6.964, -9.056, 8.864], [-2.067, -10.565, 10.272], [-2.067, -7.546, 10.272], [-2.067, -4.528, 10.272], [4.898, -10.565, 10.272], [4.898, -7.546, 10.272], [2.067, -4.528, 10.272], [-4.898, -7.546, 10.272], [-4.898, -4.528, 10.272], [2.067, -10.565, 10.272], [2.067, -7.546, 10.272], [-0.0, -10.565, 10.272], [-0.0, -7.546, 10.272], [-0.0, -4.528, 10.272], [-0.0, -1.509, 10.272], [-0.0, -13.584, 10.272], [3.482, -6.037, 10.272], [-3.482, -9.056, 10.272], [-3.482, -6.037, 10.272], [-3.482, -3.019, 10.272], [3.482, -9.056, 10.272], [0.006, -12.077, 11.674], [-0.002, -9.053, 11.673], [0.006, -6.039, 11.676], [0.002, -3.018, 11.677], [-0.002, 0.003, 11.678], [3.479, -6.043, 12.349], [-3.482, -9.06, 12.347], [-3.482, -6.039, 12.348], [-3.482, -3.019, 12.348], [3.488, -9.053, 12.348], [3.484, -4.529, 13.772], [-3.483, -7.563, 13.796], [-3.482, -4.517, 13.798], [3.48, -10.568, 13.772], [3.482, -7.549, 13.812], [1.377, -4.529, 13.822], [-5.583, -7.549, 13.754], [1.384, -13.577, 13.791], [1.377, -10.567, 13.775], [1.378, -7.551, 13.775], [-1.376, -10.565, 13.774], [-1.384, -7.556, 13.778], [-1.381, -4.527, 13.751], [-1.376, -1.51, 13.821], [5.588, -7.544, 13.771], [0.006, -12.074, 13.747], [-0.002, -9.059, 13.745], [0.009, -6.039, 13.76], [0.002, -3.02, 13.746], [-0.004, -0.001, 13.766], [3.607, -6.016, 15.104], [-3.54, -9.079, 15.124], [-3.479, -6.041, 15.085], [-3.412, -2.999, 15.124], [3.366, -9.081, 15.104], [-0.626, -21.387, 16.448], [-1.281, -18.784, 16.807], [-1.93, -16.115, 16.897], [-3.464, -13.586, 17.318], [1.904, -20.124, 16.879], [1.298, -17.441, 16.802], [0.598, -14.84, 16.494], [-0.918, -12.563, 16.705], [5.324, -18.98, 16.842], [4.018, -16.496, 17.295], [-4.018, -19.731, 17.288], [-5.31, -17.228, 16.838], [0.941, -23.631, 16.712], [-0.974, -23.133, 19.071], [-2.079, -20.553, 19.114], [-3.094, -17.896, 19.067], [-4.339, -15.484, 19.075], [1.549, -21.908, 19.097], [0.453, -19.391, 19.084], [-0.433, -16.843, 19.078], [-1.513, -14.32, 19.093], [4.369, -20.746, 19.079], [3.109, -18.344, 19.058], [2.1, -15.673, 19.124], [1.0, -13.084, 19.076], [0.012, -10.562, 19.043], [-0.254, -21.249, 21.203], [-1.325, -18.695, 21.203], [-2.397, -16.141, 21.203], [-3.468, -13.587, 21.203], [2.425, -20.088, 21.203], [1.354, -17.534, 21.203], [0.282, -14.98, 21.203], [-0.79, -12.426, 21.203], [5.104, -18.927, 21.203], [4.032, -16.373, 21.203], [-4.004, -19.856, 21.203], [-5.076, -17.302, 21.203], [0.818, -23.803, 21.203], [-1.057, -23.107, 23.24], [-2.129, -20.553, 23.24], [-3.2, -17.998, 23.24], [-4.272, -15.444, 23.24], [1.621, -21.946, 23.24], [0.55, -19.392, 23.24], [-0.522, -16.838, 23.24], [-1.593, -14.283, 23.24], [4.3, -20.785, 23.24], [3.229, -18.231, 23.24], [2.157, -15.676, 23.24], [1.086, -13.122, 23.24], [0.014, -10.568, 23.24]]}, "structure_relaxed_by_DFT": {"cell_angstrom": [[-6.965, -6.037, 0.0], [6.965, -9.056, 0.0], [0.0, 0.0, 28.74]], "elements": ["Ti", "Ti", "Ti", "Ti", "Ti", "N", "N", "N", "N", "N", "Ti", "Ti", "Ti", "Ti", "Ti", "Ti", "Ti", "Ti", "Ti", "Ti", "N", "N", "N", "N", "N", "Ti", "Ti", "Ti", "Ti", "Ti", "Ti", "Ti", "Ti", "Ti", "Ti", "Ti", "Ti", "Ti", "Ti", "Ti", "Ti", "Ti", "Ti", "Ti", "Ti", "N", "N", "N", "N", "N", "N", "N", "N", "N", "N", "Ti", "Ti", "Ti", "Ti", "Ti", "Ti", "Ti", "Ti", "Ti", "Ti", "N", "N", "N", "N", "N", "Ti", "Ti", "Ti", "Ti", "Ti", "Ti", "Ti", "Ti", "Ti", "Ti", "N", "N", "N", "N", "N", "Ti", "Ti", "Ti", "Ti", "Ti", "Ag", "Ag", "Ag", "Ag", "Ag", "Ag", "Ag", "Ag", "Ag", "Ag", "Ag", "Ag", "Ag", "Ag", "Ag", "Ag", "Ag", "Ag", "Ag", "Ag", "Ag", "Ag", "Ag", "Ag", "Ag", "Ag", "Ag", "Ag", "Ag", "Ag", "Ag", "Ag", "Ag", "Ag", "Ag", "Ag", "Ag", "Ag", "Ag", "Ag", "Ag", "Ag", "Ag", "Ag", "Ag", "Ag", "Ag", "Ag", "Ag", "Ag", "Ag", "Ag"], "positions_angstrom": [[3.482, -6.04, 5.5], [-3.482, -9.058, 5.5], [-3.482, -6.04, 5.5], [-3.482, -3.021, 5.5], [3.482, -9.058, 5.5], [3.481, -4.53, 6.791], [-3.484, -7.548, 6.791], [-3.484, -4.53, 6.791], [3.481, -10.567, 6.791], [3.481, -7.548, 6.791], [1.375, -4.53, 6.793], [-5.59, -7.548, 6.793], [1.375, -13.586, 6.793], [1.375, -10.567, 6.793], [1.375, -7.548, 6.793], [-1.378, -10.567, 6.791], [-1.378, -7.548, 6.791], [-1.378, -4.53, 6.791], [-1.378, -1.511, 6.791], [5.587, -7.548, 6.791], [-0.001, -12.076, 6.722], [-0.001, -9.058, 6.722], [-0.001, -6.039, 6.722], [-0.001, -3.02, 6.722], [-0.001, -0.002, 6.722], [3.482, -6.038, 8.202], [-3.483, -9.057, 8.202], [-3.483, -6.038, 8.202], [-3.483, -3.02, 8.202], [3.482, -9.057, 8.202], [-0.001, -12.075, 8.864], [-0.001, -9.056, 8.864], [-0.001, -6.037, 8.864], [-0.001, -3.019, 8.864], [6.964, -9.056, 8.864], [-2.067, -10.565, 10.272], [-2.067, -7.546, 10.272], [-2.067, -4.528, 10.272], [4.898, -10.565, 10.272], [4.898, -7.546, 10.272], [2.067, -4.528, 10.272], [-4.898, -7.546, 10.272], [-4.898, -4.528, 10.272], [2.067, -10.565, 10.272], [2.067, -7.546, 10.272], [0.0, -10.565, 10.272], [0.0, -7.546, 10.272], [0.0, -4.528, 10.272], [0.0, -1.509, 10.272], [0.0, -13.584, 10.272], [3.482, -6.037, 10.272], [-3.482, -9.056, 10.272], [-3.482, -6.037, 10.272], [-3.482, -3.019, 10.272], [3.482, -9.056, 10.272], [0.005, -12.078, 11.662], [-0.004, -9.052, 11.662], [0.008, -6.039, 11.672], [-0.0, -3.019, 11.662], [-0.007, 0.002, 11.673], [3.477, -6.044, 12.345], [-3.482, -9.058, 12.347], [-3.482, -6.038, 12.344], [-3.482, -3.017, 12.347], [3.489, -9.05, 12.345], [3.486, -4.53, 13.744], [-3.483, -7.56, 13.778], [-3.482, -4.515, 13.777], [3.48, -10.564, 13.743], [3.483, -7.547, 13.792], [1.367, -4.519, 13.802], [-5.59, -7.544, 13.746], [1.373, -13.571, 13.755], [1.367, -10.555, 13.767], [1.367, -7.542, 13.753], [-1.366, -10.575, 13.765], [-1.372, -7.561, 13.754], [-1.374, -4.531, 13.745], [-1.366, -1.519, 13.804], [5.599, -7.552, 13.752], [0.008, -12.073, 13.769], [-0.006, -9.058, 13.768], [0.006, -6.038, 13.797], [0.0, -3.019, 13.762], [-0.006, 0.0, 13.798], [3.588, -6.009, 15.076], [-3.53, -9.086, 15.092], [-3.48, -6.038, 15.065], [-3.433, -2.99, 15.091], [3.381, -9.085, 15.076], [-0.685, -21.388, 16.382], [-1.272, -18.764, 16.737], [-1.817, -16.065, 16.779], [-3.466, -13.584, 17.263], [1.806, -20.173, 16.769], [1.28, -17.468, 16.741], [0.679, -14.846, 16.396], [-0.941, -12.609, 16.618], [5.434, -18.965, 16.727], [3.995, -16.53, 17.24], [-3.993, -19.695, 17.236], [-5.408, -17.241, 16.737], [0.964, -23.598, 16.63], [-0.958, -23.122, 18.954], [-2.074, -20.545, 19.008], [-3.076, -17.865, 18.961], [-4.365, -15.506, 18.954], [1.558, -21.908, 19.014], [0.455, -19.386, 18.995], [-0.44, -16.839, 18.996], [-1.531, -14.312, 19.013], [4.39, -20.713, 18.951], [3.088, -18.362, 18.96], [2.087, -15.675, 19.012], [0.976, -13.091, 18.958], [0.009, -10.56, 18.985], [-0.259, -21.244, 21.074], [-1.33, -18.69, 21.074], [-2.402, -16.136, 21.074], [-3.473, -13.582, 21.074], [2.42, -20.084, 21.074], [1.349, -17.529, 21.074], [0.277, -14.975, 21.074], [-0.794, -12.421, 21.074], [5.099, -18.922, 21.074], [4.028, -16.368, 21.074], [-4.009, -19.851, 21.074], [-5.08, -17.297, 21.074], [0.813, -23.799, 21.074], [-1.062, -23.102, 23.112], [-2.134, -20.548, 23.112], [-3.205, -17.994, 23.112], [-4.277, -15.44, 23.112], [1.617, -21.941, 23.112], [0.545, -19.387, 23.112], [-0.526, -16.833, 23.112], [-1.598, -14.279, 23.112], [4.295, -20.78, 23.112], [3.224, -18.226, 23.112], [2.152, -15.672, 23.112], [1.081, -13.118, 23.112], [0.009, -10.564, 23.112]]}, "run_times": ["search of a film's placings with PET-MAD (142 atoms): 84 s on 16 vCPUs (AMD EPYC).", "r²SCAN+rVV10 relaxation of a slab, 5 runs (52 to 142 atoms): 38 to 595 s each on 16 vCPUs (AMD EPYC, Intel Xeon)."]}